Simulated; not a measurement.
{"formula": "Sr2CdP2", "space_group": "Cmc2_1", "property": "Bader charges", "method": {"name": "r²SCAN+rVV10, with Bader's analysis of the density", "program": "our DFT code", "known_error": "In our tests on over 100 crystals, our DFT code's and VASP's mean charges of an element differed by 0.01 e in the median, and by about 0.3 e at most, in perchlorates, where our DFT code's match a calculation with all the electrons."}, "notes": ["Sites are numbered by element in the order of the structure's list, and are given only where an element's atoms differ by 0.05 e or more.", "A Bader charge is not an oxidation state: in a salt it's usually smaller, and in an alloy it also counts how the atoms share the space.", "Our own script averages the atoms' charges, and gives any maximum of the density on a bond between two like atoms of a non-metal or metalloid to those atoms.", "The remaining notes are on the crystal's structure and ground state.", "The gap in r²SCAN+rVV10 is typically 20 to 30% too narrow, by our tests."], "structure": {"cell": {"a": 4.33, "b": 16.498, "c": 7.479}, "sites": [["Sr", "4a", 0, 0.0369, 0], ["Sr", "4a", 0, 0.2033, 0.3415], ["Cd", "4a", 0, 0.4039, 0.1537], ["P", "4a", 0, 0.1747, 0.743], ["P", "4a", 0, 0.4389, 0.7966]], "relaxed_in": "r²SCAN+rVV10", "starting_structure": "a calculated one, made by putting other elements into a structure from the Materials Project or the Crystallography Open Database and relaxing it with the learned potential PET-OMat"}, "values": {"mean_charges_e": {"Sr": 1.42, "Cd": 0.34, "P": -1.6}, "charges_of_unlike_sites_e": {"P1": -1.55, "P2": -1.64}, "mean_basin_volumes_Å3": {"Sr": 20.1, "Cd": 21.7, "P": 35.9}}, "ground_state": {"method": "r²SCAN+rVV10", "program": "our DFT code", "energy_above_hull_meV_per_atom": 0, "magnetic_order": "none"}, "run_times": {"this_property": ["Our DFT code, r²SCAN+rVV10 single point with Bader charges (10 atoms, 160 k-points): 33 s on 4 vCPUs (Intel Xeon)."]}}